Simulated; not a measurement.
{"formula": "CaPd5In7", "space_group": "Imm2", "property": "orbital make-up of the electronic states", "method": {"name": "r²SCAN, with Löwdin's projections of the states", "program": "our DFT code", "known_error": "In our tests on 61 crystals, our DFT code and VASP agreed within 0.05 eV on a centre and 1 point on a share nine times in ten, but another choice of orbitals often changes a share by 10 to 60% of itself, and typically moves a centre by 0.1 eV, or by 0.3 for an early metal's d and 0.7 for a metal's p."}, "notes": ["Our DFT code projects the states on free atoms' orbitals, made orthogonal by Löwdin's method, and our own script averages over energy, so counts and shares are approximate.", "A shell's centre is the mean energy of the middle 80% of its filled states, over all its element's atoms, and its marks are the means around their 10% and 90% points. Its count includes its share of the bonds, so a formally empty shell has one too.", "Energies are from the Fermi level, and states are counted down to −12 eV, or −17 for In 5s and In 5p. A shell may have gaps between its marks, so its centre is a mean and needn't be a level. Weight in a distant band can pull a mark far out, and the centre too.", "Densities of states are of both spins, and are converged to about 5%, except beside narrow peaks and in dips. Those at the Fermi level are averaged over about 0.1 eV, so beside a steep edge they take in its tail.", "The rest of the states lies in shells that aren't named, such as most elements' outer s, or in no orbital, as between the atoms. Most metals' empty p shells aren't projected on, so their neighbours' counts and shares take in part of that weight.", "The empty d shell of Ca is projected on for the shares, and not for the counts.", "The d shell of Ca is wide enough to take in part of the neighbours' states, so its weight at the Fermi level can be too high.", "These states are calculated without spin–orbit coupling, which would split In 5p."], "values": {"filled_shells": {"Pd 4d": {"electrons_per_atom": 9.4, "centre_eV": -3.05, "lower_mark_eV": -4.6, "upper_mark_eV": -1.7}, "In 5s": {"electrons_per_atom": 1.1, "centre_eV": -5.72, "lower_mark_eV": -8.7, "upper_mark_eV": -1.5}, "In 5p": {"electrons_per_atom": 2.1, "centre_eV": -3.28, "lower_mark_eV": -7.3, "upper_mark_eV": -0.5}}, "states_at_the_fermi_level_per_eV_per_atom": 0.4, "mean_states_per_eV_per_atom_in_ranges_from_the_fermi_level": {"−1.5 to 0 eV": 0.46, "−0.3 to 0 eV": 0.48, "0 to 0.3 eV": 0.29, "0 to 1.5 eV": 0.31}, "shares_at_the_fermi_level_percent": {"In 5p": 53, "Pd 4d": 25, "In 5s": 9, "Ca 3d": 7, "the rest": 6}, "states_at_the_fermi_level_per_eV_per_atom_of_its_element": {"Ca 3d": 0.36, "Pd 4d": 0.27, "In 5s": 0.07, "In 5p": 0.39}}, "structure": {"cell": {"a": 5.738, "b": 9.657, "c": 9.329}, "sites": [["Ca", "2a", 0, 0, 0], ["Pd", "2b", 0, 0.5, 0.2574], ["Pd", "8e", 0.2471, 0.2623, 0.7386], ["In", "2a", 0, 0, 0.3502], ["In", "2a", 0, 0, 0.6637], ["In", "2b", 0, 0.5, 0.7266], ["In", "4d", 0, 0.3069, 0.4766], ["In", "4d", 0, 0.3391, 0.0078]], "relaxed_in": "r²SCAN", "starting_structure": "a calculated one from the Alexandria database"}, "ground_state": {"method": "r²SCAN", "program": "our DFT code", "energy_above_hull_meV_per_atom": 66, "magnetic_order": "none"}, "notes_on_the_results": {"notes": ["Within 1.5 eV of the Fermi level the density of states, per eV and atom and averaged over about 0.1 eV, is highest (0.51) at −0.80 eV. Within 1.5 eV of the Fermi level it is lowest (0.26) at the upper end of that range."]}, "run_times": {"this_property": ["Our DFT code, r²SCAN single point with density of states, 2 runs (13 atoms, 7×7×7 k-mesh, 13×13×13 k-mesh for the density of states): 77 s to 2.6 min each on 16 vCPUs.", "Of these, the runs added for the analysis of the shells (methods run: r²SCAN) used 41 vCPU-minutes.", "Of these, the runs added for the analysis of the Fermi level (methods run: r²SCAN) used 21 vCPU-minutes.", "A calculation may also rest on runs that weren't added for it."]}}